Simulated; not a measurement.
{"formula": "Ni2SnTe", "space_group": "P-6m2", "property": "relaxed structure and formation energy", "method": {"name": "r²SCAN", "program": "dft", "known_error": "On compounds other than oxides and halides in our tests, it missed measured formation enthalpies by 0.06 eV per atom and volumes by 1.6% on average. Its competing phases and elements may have used one too. Put on one zero, their energies agreed within 0.13 meV per atom in nine of ten, but about one magnetic run in fifty ended in another state."}, "notes": ["A learned potential took the relaxation's first steps, and DFT finished it. No distortion of lower symmetry was looked for, except any that an order of spins or orbitals brings, so the crystal may be unstable against one.", "The values with spin–orbit coupling rest on a further run, with no atom moved. All the others leave it out.", "The hull is built from a list of measured and predicted phases of these elements, in the same method. Most of those were relaxed by a learned potential and then loosely by DFT, which in a few left the potential's cell as it was.", "In our tests the cohesive energies of 22 transition metals missed by 0.4 eV per atom on average, and a compound carries its elements' errors in proportion.", "The states at the Fermi level are averaged over about 0.1 eV.", "The formation energy is relative to ferromagnetic fcc Ni, grey Sn and trigonal Te."], "values": {"formation_energy_eV_per_atom": -0.216, "energy_above_hull_meV_per_atom": 23, "cohesive_energy_eV_per_atom": 3.93, "band_gap_eV": 0.0, "states_at_fermi_level_per_eV_per_atom": 0.43, "unenhanced_sommerfeld_coefficient_mJ_per_K2_per_mol_of_atoms": 1.02, "density_g_per_cm3": 8.68, "volume_Å3_per_atom": 17.4, "magnetic_order": "none", "formation_energy_with_spin_orbit_eV_per_atom": -0.21, "band_gap_with_spin_orbit_eV": 0.0, "states_at_fermi_level_with_spin_orbit_per_eV_per_atom": 0.43, "dimensions_of_bonding": 3, "is_polar": false, "nearest_neighbours_Å": {"Ni–Ni": 2.58, "Ni–Sn": 2.62, "Ni–Te": 2.62}, "neighbours": {"Ni": "2 Ni at 2.58 and 2.59 Å, 3 Te at 2.62 Å and 3 Sn at 2.62 Å", "Sn": "6 Ni at 2.62 Å", "Te": "6 Ni at 2.62 Å"}, "shortest_distances_of_other_pairs_Å": {"Sn–Sn": 3.94}, "lowest_mixture_of_other_formulas": [{"formula": "Ni2SnTe2", "space_group": "P6_3/mmc", "share_of_atoms": 0.521, "formation_energy_eV_per_atom": -0.265, "structure_is_by_analogy": true}, {"formula": "Ni3Sn2", "space_group": "Pnma", "share_of_atoms": 0.312, "formation_energy_eV_per_atom": -0.215, "structure_is_from": "the Materials Project"}, {"formula": "Ni5SnTe2", "space_group": "I4/mmm", "share_of_atoms": 0.167, "formation_energy_eV_per_atom": -0.205, "structure_is_from": "Alexandria"}], "energy_above_that_mixture_meV_per_atom": 23}, "structure": {"cell": {"a": 3.942, "c": 5.17}, "sites": [["Ni", "2g", 0, 0, 0.2504], ["Sn", "1c", "1/3", "2/3", 0], ["Te", "1f", "2/3", "1/3", 0.5]], "relaxed_in": "r²SCAN", "before_relaxation": {"source": "a calculated one, made by putting other elements into a structure from the Materials Project or the Crystallography Open Database and relaxing it with the learned potential PET-OMat", "space_group": "P-6m2", "cell": {"a": 3.98, "c": 5.198}, "sites": [["Ni", "2g", 0, 0, 0.2509], ["Sn", "1c", "1/3", "2/3", 0], ["Te", "1f", "2/3", "1/3", 0.5]]}}, "notes_on_the_results": {"notes": ["Through its 3 Te, Ni shares a face with 1 Ni, and corners with 12 Ni (Ni–Te–Ni 98 to 128°). That count leaves out Sn.", "Another structure of this formula, one from Alexandria in space group Pbcm, lies 10 meV per atom above the crystal.", "No lower state came from starting with parallel spins."]}, "run_times": {"relaxation_and_ground_state": ["r²SCAN single point, 4 runs (4 atoms): from 5 s (180 k-points, spin-polarised) to 6 s (567 k-points, spin-polarised, light settings) on 4 vCPUs (AMD EPYC), summing to 21 s.", "r²SCAN relaxation (4 atoms, 800 k-points, 5 steps): 9 s on 4 vCPUs (AMD EPYC).", "r²SCAN relaxation (4 atoms, 3,757 k-points, 4 steps): 20 s on 16 vCPUs (AMD EPYC).", "r²SCAN single point with band energies (4 atoms, 800 k-points, bands at 255 k-points): 9 s on 4 vCPUs (AMD EPYC).", "r²SCAN single point with density of states (4 atoms, 2,475 k-points): 12 s on 4 vCPUs (AMD EPYC).", "r²SCAN+SOC single point with density of states (4 atoms, 2,475 k-points): 19 s on 16 vCPUs (AMD EPYC).", "Together these used 14 vCPU-minutes."]}}